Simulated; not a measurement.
{"formula": "Ca2P2Se6", "space_group": "P2_1/c", "property": "large polarons", "method": {"name": "r²SCAN, by Fröhlich's model and Feynman's solution of it, from the band masses, the Born charges and the vibrations at Γ", "program": "dft", "known_error": "In our tests on six simple semiconductors and halides, the electrons' coupling lay within 20% of the value that follows from measurements in five (listed by Devreese, arXiv:cond-mat/0004497) and was half of it in CuCl (whose measured phonon we took from memory), and holes, edges of d or f bands and compounds of Pb, Bi or Po weren't tested."}, "notes": ["Spin–orbit coupling is left out. Where an edge is made of the levels of Se, other than s levels, it can change that carrier's mass severalfold, and the other values change with the mass.", "Masses are in electron masses, at the polar phonons' energy from each band edge, and α is the Fröhlich coupling. The model leaves out short-range forces, which can trap a carrier whatever its α.", "Here k is in the reciprocal vectors of the cell that is given.", "The remaining notes are on the crystal's structure and ground state.", "The gap in r²SCAN is typically 20 to 30% too narrow, by our tests."], "caution": "The crystal's structure or ground state is in some doubt; see the notes after the results.", "structure": {"cell": {"a": 6.897, "b": 7.575, "c": 11.697, "beta": 124.04}, "sites": [["Ca", "4e", 0.2145, 0.1154, 0.2529], ["P", "4e", 0.1289, 0.6064, 0.0636], ["Se", "4e", 0.0947, 0.1898, 0.9352], ["Se", "4e", 0.2737, 0.7011, 0.9493], ["Se", "4e", 0.3877, 0.0127, 0.7631]], "relaxed_in": "r²SCAN", "starting_structure": "a measured one from the Crystallography Open Database"}, "values": {"electron_frohlich_coupling": 2.46, "electron_polaron_binding_meV": 59, "electron_polaron_mass_m_e": 2.9, "hole_frohlich_coupling": null, "hole_polaron_binding_meV": null, "hole_polaron_mass_m_e": null, "mean_longitudinal_polar_phonon_meV": 23}, "ground_state": {"method": "r²SCAN", "program": "dft", "energy_above_hull_meV_per_atom": 0, "magnetic_order": "none"}, "notes_on_the_results": {"notes": ["ε∞ is 6.13 and ε₀ is 11.3, and 1/ε∞ − 1/ε₀, as a mean over directions, is 0.0738. The longitudinal polar modes that screen most lie between 16 and 38 meV.", "Electrons, at the zone-boundary point k = (0.5, 0, 0): the conductivity mass is 1.4, and α uses ⟨√m⟩² = 1.9. Summed over the polar modes, α is 2.46, and with a mean phonon of 23 meV the length √(ħ/2mω) is 9.3 Å. The polaron is bound by 59.4 meV, and its mass is 2.9. With the band's anisotropy, the coupling is taken to add to the polaron's mass as α = 3.34 would in a round band. By direction and band, the masses run from about 0.63 to 6.0 or more, so one mass stands for them only roughly. Another valley at a point near k = (0, 0.19, 0), 0.12 eV further from the gap, is left out.", "Holes, at a point near k = (0.33, 0.1, −0.21): the conductivity mass is 1.4, and α uses ⟨√m⟩² = 1.6. Summed over the polar modes, α is 2.30, and with a mean phonon of 23 meV the length √(ħ/2mω) is 10.0 Å. The polaron is bound by 55.4 meV, and its mass is 2.5. With the band's anisotropy, the coupling is taken to add to the polaron's mass as α = 2.82 would in a round band. By direction and band, the masses run from about 0.89 to 5.7 or more, so one mass stands for them only roughly. None of these numbers for the holes counts as a value, since in r²SCAN another valley at the zone-boundary point k = (0.5, 0, 0), or a flat stretch of the band, lies within 0.05 eV of their edge, and the model leaves that out.", "The remaining notes are on the crystal's structure and ground state.", "Learned potentials relaxed some other structures of this formula and put them higher, and DFT didn't calculate them, so one may still be lower."]}, "run_times": {"this_property": ["r²SCAN DFPT Γ-point phonons, permittivity and Born charges with their ground state (20 atoms, 36 k-points, further k-points of its own for the field's response): 1.9 min on 16 vCPUs (AMD EPYC).", "r²SCAN single point with band energies, 4 runs (20 atoms, 24 k-points): from 12 s (bands at 15 k-points) to 54 s (bands at 393 k-points) on 16 vCPUs (AMD EPYC), summing to 1.8 min.", "r²SCAN single point with band energies, 4 runs (20 atoms, 24 k-points): from 14 s (bands at 1 k-point) to 21 s (bands at 10 k-points) on 4 vCPUs (AMD EPYC), summing to 69 s.", "Together these used 63 vCPU-minutes."]}}